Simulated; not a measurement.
{"formula": "NdNi2Al3", "space_group": "P6/mmm", "property": "phonon spectrum", "method": {"name": "harmonic phonons by finite displacements in r²SCAN", "program": "Our DFT code for the forces and phonopy 4.13 for the interpolation, with our own scripts for the force constants and sums", "known_error": "In our tests on crystals that r²SCAN makes metals without moments, the entropy at 298 K was typically 2% from the measured one and at worst 13% too low (13 crystals), the highest optical frequency at Γ, without any longitudinal shift, typically 4% and at worst 14% (14), and the zone's boundary wasn't tested."}, "notes": ["The force constants are from frozen waves at 6 distinct wavevectors, on a superlattice that is at least 10 Å across.", "The electrons are smeared by 0.15 eV, which weakens any anomaly that comes from the Fermi surface.", "The sums over the modes are given whether or not the crystal survives to each temperature, and leave out anharmonicity, thermal expansion and the electrons' part.", "The sums also lack the part of the 4f electrons that are held in the core.", "The k-points can move a metal's low modes far: in our tests a denser mesh raised one by half in one metal, and made a large imaginary one real in another.", "An instability that the Fermi surface causes between the calculated wavevectors could be missed, as could a weak one to a uniform strain.", "The Debye temperature is that of a Debye spectrum with the same mean frequency, and can lie far from the usual one, which rests on the sound waves.", "The dispersion's lines are in the reciprocal axes of the conventional cell, and run from Γ up to the wave that doubles the primitive cell. A point with * is interpolated, which is least sure for the lowest branches, and can make a real mode imaginary.", "Our tests of these vibrations against measurement had no crystal with a partly filled 4f shell in the core.", "The remaining notes are on the crystal's structure and ground state.", "Nd is calculated as trivalent, with its 4f electrons held in the core, so their moment and levels are left out. Its PAW file is pslibrary's, regenerated with an added f projector that was set by agreement with VASP."], "values": {"has_imaginary_modes": false, "highest_frequency_cm-1": 460, "optical_frequencies_at_gamma_cm-1": [128, 128, 146, 146, 155, 179, 191, 197, 197, 261, 261, 295, 333, 333, 453], "frequencies_at_zone_boundary_cm-1": {"M": [85, 108, 109, 111, 117, 126, 133, 146, 158, 194, 239, 255, 262, 276, 286, 294, 343, 404], "L": [88, 91, 96, 115, 119, 127, 137, 180, 184, 187, 237, 257, 275, 280, 288, 294, 344, 412], "A": [91, 91, 111, 111, 114, 152, 152, 179, 179, 189, 191, 204, 272, 272, 303, 338, 338, 460]}, "dispersion_cm-1": {"(ζ, 0, 0)": {"ζ = 0": [0, 0, 0, 128, 128, 146, 146, 155, 179, 191, 197, 197, 261, 261, 295, 333, 333, 452], "ζ = 1/8*": [31, 33, 48, 126, 127, 143, 145, 153, 176, 192, 201, 204, 261, 263, 295, 329, 334, 447], "ζ = 1/4*": [58, 65, 82, 121, 131, 135, 141, 147, 169, 193, 213, 222, 262, 267, 292, 317, 337, 433], "ζ = 3/8*": [77, 92, 98, 118, 122, 136, 137, 142, 161, 194, 230, 244, 262, 273, 289, 302, 341, 414], "ζ = 1/2": [85, 108, 109, 111, 117, 126, 133, 146, 158, 194, 239, 255, 262, 276, 286, 294, 343, 404]}, "(ζ, ζ, 0)": {"ζ = 0": [0, 0, 0, 128, 128, 146, 146, 155, 179, 191, 197, 197, 261, 261, 295, 333, 333, 452], "ζ = 1/6*": [66, 74, 87, 128, 128, 130, 142, 145, 166, 196, 211, 233, 262, 269, 291, 312, 339, 426], "ζ = 1/4*": [86, 94, 102, 113, 133, 137, 138, 140, 153, 202, 218, 261, 263, 275, 286, 291, 352, 401], "ζ = 1/3*": [97, 97, 98, 113, 135, 140, 140, 141, 141, 213, 213, 263, 270, 281, 281, 281, 374, 374], "ζ = 1/2": [85, 108, 109, 111, 117, 126, 133, 146, 158, 194, 239, 255, 262, 276, 286, 294, 343, 404]}, "(0, 0, ζ)": {"ζ = 0": [0, 0, 0, 128, 128, 146, 146, 155, 179, 191, 197, 197, 261, 261, 295, 333, 333, 452], "ζ = 1/8*": [38, 38, 62, 123, 123, 146, 146, 154, 182, 191, 197, 197, 262, 262, 295, 334, 334, 454], "ζ = 1/4": [74, 74, 106, 111, 111, 146, 146, 159, 190, 191, 193, 193, 265, 265, 296, 336, 336, 457], "ζ = 3/8*": [97, 97, 101, 101, 115, 149, 149, 180, 185, 185, 189, 200, 269, 269, 300, 337, 337, 459], "ζ = 1/2": [91, 91, 111, 111, 114, 152, 152, 179, 179, 189, 191, 204, 272, 272, 303, 338, 338, 460]}}, "density_of_states": {"bin_width_cm-1": 25, "percent_of_modes": [0, 0, 2, 10, 15, 13, 5, 10, 6, 3, 11, 11, 2, 5, 1, 1, 3, 2, 0]}, "mean_frequency_cm-1": 204, "mean_frequency_by_element_cm-1": {"Nd": 114, "Ni": 143, "Al": 274}, "debye_temperature_of_the_mean_frequency_K": 391, "widest_gap_cm-1": 0, "zero_point_energy_meV_per_atom": 38.0, "vibrational_free_energy_meV_per_atom": {"50 K": 38, "100 K": 35, "200 K": 19, "298 K": -6, "600 K": -127, "1000 K": -345}, "vibrational_entropy_J_per_K_mol_atoms": {"50 K": 2.2, "100 K": 8.7, "200 K": 20.7, "298 K": 29.3, "600 K": 45.9, "1000 K": 58.5}, "isochoric_heat_capacity_J_per_K_mol_atoms": {"50 K": 5.5, "100 K": 13.5, "200 K": 20.5, "298 K": 22.7, "600 K": 24.4, "1000 K": 24.7}, "isochoric_specific_heat_at_298_K_J_per_g_K": 0.398, "mean_on_site_force_constant_N_per_m": {"Nd": 121, "Ni": 80, "Al": 129}, "rms_displacement_along_one_axis_at_298_K_Å": {"Nd": 0.071, "Ni": 0.092, "Al": 0.077}, "rms_displacement_along_one_axis_at_0_K_Å": {"Nd": 0.033, "Ni": 0.047, "Al": 0.05}, "rms_displacement_by_axis_at_298_K_Å": {"Nd": {"c": 0.069, "perpendicular to c": 0.072}, "Ni": {"c": 0.072, "perpendicular to c": 0.101}, "Al": {"c": 0.081, "perpendicular to c": 0.075}}}, "structure": {"cell": {"a": 5.316, "c": 4.002}, "sites": [["Nd", "1a", 0, 0, 0], ["Ni", "2c", "1/3", "2/3", 0], ["Al", "3g", 0.5, 0, 0.5]], "relaxed_in": "r²SCAN", "starting_structure": "a calculated one from the Materials Project"}, "ground_state": {"method": "r²SCAN", "program": "our DFT code", "energy_above_hull_meV_per_atom": 28, "magnetic_order_without_4f_moments": "none"}, "notes_on_the_results": {"notes": ["The zone's boundary is listed only where a wave doubles the cell. The softest mode there has 50% of its kinetic energy on Nd and 49% on Ni, and moves the atoms mostly perpendicular to c. Ni moves furthest.", "The spectrum has no gap wider than 6 cm⁻¹.", "The remaining notes are on the crystal's structure and ground state.", "The crystal lies 28 meV per atom above another structure of this formula, one built by analogy with a form of LaNi₂Al₃, in space group Cmcm."]}, "run_times": {"this_property": ["Our DFT code, r²SCAN single point (6 atoms, 1,200 k-points): 23 s on 4 vCPUs (Intel Xeon).", "Our DFT code, r²SCAN single point, 20 runs: from 16 s (6 atoms, 1,200 k-points) to 2.8 min (24 atoms, 300 k-points) on 16 vCPUs, summing to 27 min.", "phonopy, phonon spectrum and thermal properties from given force constants (6 atoms): 2 s on 4 vCPUs (AMD EPYC).", "phonopy, phonon density of states from given force constants (6 atoms): 1 s on 4 vCPUs (AMD EPYC).", "phonopy, phonon dispersion from given force constants (6 atoms): 2 s on 4 vCPUs (AMD EPYC).", "Together these used 7.2 vCPU-hours."]}}